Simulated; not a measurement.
{"formula": "Hf3Zr3MnSn2", "space_group": "P-62m", "property": "magnetic moments under pressure", "method": {"name": "r²SCAN, from cells of slightly less and more volume with the shape and atoms relaxed, at 0 K", "program": "dft", "known_error": "In our tests of r²SCAN on three strongly magnetic metals, the net moment's fall with pressure was within 12% of the measured one in two of them, but three times too small in YFe₂, and in 29 crystals whose d ln m/d ln V was 1 or more, another meta-GGA found no magnetic order in half, and typically differed by a factor of two in the rest."}, "notes": ["The values leave out spin–orbit coupling.", "The remaining notes are on the crystal's structure and ground state.", "r²SCAN can give a metal moments that are too large, or that the real one lacks, and can choose the wrong order."], "values": {"log_moment_slope_with_log_volume": 1.53, "hydrostatic_bulk_modulus_GPa": 105}, "structure": {"cell": {"a": 7.719, "c": 3.775}, "sites": [["Hf", "3f", 0.2395, 0, 0], ["Zr", "3g", 0.6039, 0, 0.5], ["Mn", "1b", 0, 0, 0.5], ["Sn", "2c", "1/3", "2/3", 0]], "relaxed_in": "r²SCAN", "starting_structure": "a calculated one from the Open Quantum Materials Database"}, "ground_state": {"method": "r²SCAN", "program": "dft", "energy_above_hull_meV_per_atom": 19, "magnetic_order": "ferromagnetic"}, "notes_on_the_results": {"notes": ["With 2% less and more volume (steps of 0.02 in ln V), and the shape and atoms relaxed, in the same magnetic order, the pressure changes by +2.20 and −2.02 GPa, which is a bulk modulus of 105 GPa. Each 1% of volume changes a by 0.21% and c by 0.58%.", "The integral of the spin density's size, which is 0.48 μB per atom, changes by −3.09% when squeezed and by +3.01% when stretched, so d ln m/d ln V is 1.53. The net moment changes by −0.028 and +0.014 μB per formula unit."]}, "run_times": {"this_property": ["r²SCAN relaxation in a fixed cell, 5 runs (9 atoms, 637 k-points, spin-polarised): from 25 s to 48 s (both of those: 3 steps) on 16 vCPUs, summing to 3.0 min."]}}